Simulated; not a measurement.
{"formula": "CuSeO4·5H2O", "space_group": "P-1", "property": "magnetic ground state among collinear orders", "method": {"name": "r²SCAN+rVV10", "program": "dft", "known_error": "On insulators without a U in our tests, it told rightly whether a magnet has a net moment or is an antiferromagnet in 124 of 135, missed measured ordered moments by 0.4 μB on average, and gave an order to 9 of 22 that really have none. Its competing phases and elements may have used one too. Put on one zero, their energies agreed within 0.13 meV per atom in nine of ten, but about one magnetic run in fifty ended in another state."}, "notes": ["The moments are spins alone, and a site's is that within a sphere whose radius is about 0.4 of its atom's shortest bond.", "A label such as Cu1 counts that element's sites, in the structure's order.", "Without a U, the gap in r²SCAN+rVV10 of a compound with moments on an open d shell can be several times too narrow."], "caution": "Some of these results are doubtful; see the notes after them.", "structure": {"cell": {"a": 6.063, "b": 6.101, "c": 10.633, "alpha": 77.19, "beta": 82, "gamma": 72.91}, "sites": [["Cu", "1a", 0, 0, 0], ["Cu", "1g", 0, 0.5, 0.5], ["H", "2i", 0.0762, 0.1883, 0.7041], ["H", "2i", 0.1281, 0.3024, 0.0851], ["H", "2i", 0.1475, 0.6377, 0.8886], ["H", "2i", 0.2279, 0.6067, 0.6477], ["H", "2i", 0.2273, 0.7802, 0.5116], ["H", "2i", 0.32, 0.1863, 0.8689], ["H", "2i", 0.3044, 0.9073, 0.3071], ["H", "2i", 0.3209, 0.177, 0.6245], ["H", "2i", 0.3412, 0.0871, 0.3805], ["H", "2i", 0.4182, 0.9032, 0.8891], ["Se", "2i", 0.3879, 0.5072, 0.2147], ["O", "2i", 0.0125, 0.727, 0.9366], ["O", "2i", 0.153, 0.2101, 0.6172], ["O", "2i", 0.1336, 0.6925, 0.5753], ["O", "2i", 0.2097, 0.7713, 0.1838], ["O", "2i", 0.2786, 0.0372, 0.889], ["O", "2i", 0.3346, 0.3821, 0.3648], ["O", "2i", 0.3439, 0.4657, 0.8004], ["O", "2i", 0.3729, 0.3437, 0.1134], ["O", "2i", 0.3762, 0.9187, 0.3813]], "relaxed_in": "r²SCAN+rVV10", "starting_structure": "a measured one from the Crystallography Open Database"}, "values": {"magnetic_order": "ferromagnetic", "kind_of_order_is_decided_in_this_method": false, "net_moment_μB_per_formula_unit": 1.0, "magnetisation_T": 0.064, "site_moments_μB": {"Cu1": 0.76, "Cu2": 0.75}, "list_of_orders": [{"order": "spins opposed in none of the Cu1–Cu2 pairs at 5.51 Å, all of the Cu1–Cu1 pairs at 6.06 Å and all at 6.10 Å", "energy_meV_per_magnetic_atom": -0.2}, {"order": "spins opposed in half of the Cu1–Cu2 pairs at 5.51 Å, all of the Cu1–Cu1 pairs at 6.06 Å and all at 6.10 Å", "energy_meV_per_magnetic_atom": -0.2}, {"order": "spins opposed in none of the Cu1–Cu2 pairs at 5.51 Å, none of the Cu1–Cu1 pairs at 6.06 Å and all at 6.10 Å", "energy_meV_per_magnetic_atom": -0.2}, {"order": "spins opposed in all of the Cu1–Cu2 pairs at 5.51 Å, all of the Cu1–Cu1 pairs at 6.06 Å and all at 6.10 Å", "energy_meV_per_magnetic_atom": -0.2}, {"order": "parallel spins", "energy_meV_per_magnetic_atom": 0}]}, "ground_state": {"method": "r²SCAN+rVV10", "program": "dft", "energy_above_hull_meV_per_atom": 0}, "notes_on_the_results": {"notes": ["By their coarse meshes of k-points, the list's energies can be several meV off.", "The lowest orders that were compared lie within 1 meV per magnetic atom of each other, so in this method the crystal would order only below about 10 K, if at all, unless other pairs of spins couple more strongly.", "The magnetic order is undecided, since the lowest states are too close to rank with confidence. One of them has opposed spins and no net moment, and the values are for another.", "No state is clearly lower than this one, of those found from 13 collinear starts. The list's distances and energies, per Cu, are from rougher runs with fewer k-points, on the structure relaxed from parallel spins. With the full k-points, and relaxed only where that promised a gain, the best other state lies 0.2 meV per Cu lower. That is so slight that parallel spins are shown by convention. The list leaves out further states, from −0.1 up."]}}